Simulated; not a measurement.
{"formula": "TiSe2", "space_group": "P-3m1", "property": "the phonon spectrum, its stability, and the vibrational entropy and zero-point energy", "method": {"name": "harmonic phonons, starting from the crystal as relaxed in r²SCAN+rVV10", "program": "dft", "settings": {"functional": "PBEsol"}, "run_in": "PBEsol", "as_run": ["The crystal was first relaxed again in that method, from 22.05 to 20.75 Å³ per atom. That method has no dispersion forces, so the low modes that move whole layers, chains or molecules are unsure."], "by_quantity": ["standard entropy: PBEsol, harmonic, at 298 K, on the crystal relaxed again in that", "heat capacity: PBEsol, harmonic, at constant volume, at 298 K, on the crystal relaxed again in that", "highest phonon at Γ without LO–TO splitting: PBEsol, harmonic, on the crystal relaxed again in that"], "in_general": "Force constants come from frozen waves, after relaxing the crystal again if the functional is another, and the LO–TO splitting from Born charges. Anharmonicity is left out, so a structure that heat keeps stable can have imaginary modes. Soft modes depend strongly on the cell, and therefore on the functional. Nine in ten simple crystals' entropies lie within 6% of measured ones (76 tests; CRC Handbook; Robie and Hemingway, 1995). The DFT code gives the forces and Born charges. Our own scripts find the force constants and frequencies at the calculated wavevectors. phonopy interpolates between them, and the scripts sum over its modes."}, "notes": ["Dispersion: every mode's frequency in cm⁻¹ along three lines from Γ, in the reciprocal axes of the conventional cell, up to the wave that doubles the primitive cell. A point with * is interpolated."], "caution": "Some of these results are doubtful; see the notes after them.", "values": {"has_no_imaginary_phonon_by_PBEsol": true, "lowest_optical_phonon_at_Γ_(negative_if_imaginary)_by_PBEsol_in_cm⁻¹": 139, "highest_phonon_at_Γ_without_the_LO_shift_by_PBEsol_in_cm⁻¹": 306, "lowest_phonon_among_the_waves_that_double_the_cell_(negative_if_imaginary)_by_PBEsol_in_cm⁻¹": 31, "most_imaginary_phonon_(negative_or_0_if_there_is_none)_by_PBEsol_in_cm⁻¹": 0, "top_of_the_phonon_spectrum_by_PBEsol_in_cm⁻¹": 321, "mean_phonon_frequency_by_PBEsol_in_cm⁻¹": 166, "ratio_of_the_lowest_phonon_gap's_upper_edge_to_its_lower_(1_if_there_is_no_gap)_by_PBEsol": 1, "zero-point_energy_by_PBEsol_in_meV_per_atom": 30.9, "vibrational_entropy_at_298_K_by_PBEsol_in_J/(K·mol_of_atoms)": 33.6, "harmonic_heat_capacity_at_298_K_by_PBEsol_in_J/(K·mol_of_atoms)": 23.5}, "structure": {"cell": {"a": 3.543, "c": 6.083}, "sites": [["Ti", "1a", 0, 0, 0], ["Se", "2d", "1/3", "2/3", 0.2501]], "relaxed_in": "r²SCAN+rVV10", "starting_structure": "a measured one from the Crystallography Open Database"}, "notes_on_the_results": {"notes": ["Harmonic phonons with PBEsol, by frozen waves at 8 distinct wavevectors, interpolated by phonopy from a superlattice that is at least 11 Å across. The softest waves were calculated again with more k-points. The crystal was first relaxed again in that method, from 22.05 to 20.75 Å³ per atom. That method has no dispersion forces, so the low modes that move whole layers, chains or molecules are unsure. The electrons are smeared by 0.15 eV, which weakens any anomaly that comes from the Fermi surface.", "Structure in PBEsol: {\"group\": \"P-3m1\", \"cell\": {\"a\": 3.471, \"c\": 5.965}, \"sites\": [[\"Ti\", \"1a\", 0, 0, 0], [\"Se\", \"2d\", \"1/3\", \"2/3\", 0.2596]]} Neighbours: Ti has 6 Se at 2.53 Å [TiSe₆ octahedron, angles 87 to 93°]. Se has 3 Ti at 2.53 Å. The shortest Ti–Ti distance is 3.47 Å.", "Stability: no mode is imaginary at the wavevectors that were calculated, and the interpolation finds none between them, though it can miss a weak instability to a uniform strain.", "At Γ the optical modes are at 139 (×2), 163 (×2), 199 and 306 cm⁻¹. The whole spectrum's top is 321 cm⁻¹.", "On the zone's boundary, where a wave doubles the cell, the lowest mode at each point is 31 cm⁻¹ at A, 48 cm⁻¹ at L and 53 cm⁻¹ at M. The softest has 78% of its kinetic energy on Se and 22% on Ti, and moves the atoms mostly perpendicular to c.", "The spectrum has no gap wider than 6 cm⁻¹.", "The mean frequency is 166 cm⁻¹. By element it is 202 for Ti and 149 for Se. At 298 K the root-mean-square displacement along one axis, averaged over all directions, is 0.098 Å for Ti and 0.091 Å for Se. The displacements are rough, since they rest on long waves that slide layers, chains or molecules past one another.", "The zero-point energy is 30.9 meV per atom, and the vibrational free energy, with it, is −22 meV per atom at 298 K, −156 at 600 K and −394 at 1000 K. At 298 K the entropy is 33.6 and the heat capacity at constant volume 23.5 J/(K·mol of atoms), which is 94% of 3R. These leave out anharmonicity, thermal expansion and the electrons' part.", "Along (ζ, 0, 0), ζ = 0: 0 (×3), 139 (×2), 163 (×2), 199, 306; ζ = 1/8*: 27, 48, 57, 140, 146, 174, 178, 219, 299; ζ = 1/4*: 60, 84, 105, 138, 161, 177, 184, 253, 290; ζ = 3/8*: 92, 96, 112, 136, 159, 171, 187, 232, 305; ζ = 1/2: 53, 111, 122, 144, 146, 169, 192, 217, 308.", "Along (ζ, ζ, 0), ζ = 0: as above; ζ = 1/6: 67, 84, 126, 146, 162, 182, 187, 271, 275; ζ = 1/4*: 96, 114, 143, 159, 161, 187, 202, 254, 286; ζ = 1/3: 108, 137 (×2), 163 (×2), 187, 219, 273 (×2); ζ = 1/2: 53, 111, 122, 144, 146, 169, 192, 217, 308.", "Along (0, 0, ζ), ζ = 0: as above; ζ = 1/8*: 12 (×2), 19, 139 (×2), 163 (×2), 198, 308; ζ = 1/4*: 22 (×2), 36, 138 (×2), 163 (×2), 195, 314; ζ = 3/8*: 28 (×2), 47, 137 (×2), 164 (×2), 193, 319; ζ = 1/2: 31 (×2), 51, 137 (×2), 164 (×2), 192, 321."], "on_the_method": {"caveats": ["Harmonic phonons with PBEsol, by frozen waves at 8 distinct wavevectors, interpolated by phonopy from a superlattice that is at least 11 Å across. The softest waves were calculated again with more k-points. The crystal was first relaxed again in that method, from 22.05 to 20.75 Å³ per atom. That method has no dispersion forces, so the low modes that move whole layers, chains or molecules are unsure."]}}, "run_times": {"this_calculation": ["PBEsol single point, 6 runs (3 atoms): from 1 s (196 k-points) to 28 s (2,592 k-points) on 4 vCPUs (AMD EPYC), summing to 2.1 min.", "PBEsol single point, 22 runs: from 12 s (6 atoms, 1,296 k-points) to 1.7 min (18 atoms, 432 k-points) on 16 vCPUs, summing to 15 min.", "PBEsol relaxation (3 atoms, 648 k-points, 7 steps): 14 s on 4 vCPUs (AMD EPYC).", "PBEsol relaxation (3 atoms, 3,993 k-points, 6 steps): 16 s on 16 vCPUs (AMD EPYC).", "phonopy, phonon spectrum and thermal properties from given force constants (3 atoms): 1 s on 4 vCPUs (Intel Xeon).", "phonopy, phonon dispersion from given force constants (3 atoms): 2 s on 4 vCPUs (Intel Xeon).", "Together these used 4.2 vCPU-hours."]}}